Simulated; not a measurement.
{"formula": "CaMn2O4", "space_group": "Pbcm", "property": "sound speeds, the Debye temperature, and rough estimates of the thermal conductivity", "method": {"name": "Christoffel's equation for sound, starting from the crystal as relaxed in RPBE", "program": "dft", "run_in": "RPBE", "by_quantity": ["Debye temperature, longitudinal speed of sound, transverse speed of sound: RPBE, from the elastic constants"], "in_general": "The elastic constants, from strained cells in the ground state's own method, give the speeds and the Debye temperature. Cahill's model gives the conductivity of a glass, and Slack's formula a rough one for the crystal, with no scattering calculated and the anharmonicity guessed from Poisson's ratio. In our test on 51 measured crystals, with r²SCAN's elastic constants, Slack's was typically off by a factor of 2.6, either way. The ground state's own program gives the stresses. Our own scripts fit the elastic constants to them, and apply the published formulas."}, "structure": {"cell": {"a": 3.332, "b": 10.293, "c": 9.775}, "sites": [["Ca", "4d", 0.128, 0.1508, 0.25], ["Mn", "8e", 0.3462, 0.6154, 0.5672], ["O", "4c", 0.0193, 0.25, 0], ["O", "4d", 0.3543, 0.8173, 0.25], ["O", "8e", 0.3494, 0.5364, 0.1087]], "relaxed_in": "RPBE", "starting_structure": "a measured one from the Crystallography Open Database"}, "values": {"longitudinal_sound_speed_of_a_polycrystal_in_km/s": 5.2, "shear_sound_speed_of_a_polycrystal_in_km/s": 3.32, "Debye_mean_of_the_sound_speeds_in_km/s": 3.5, "highest_sound_speed_in_any_direction_in_km/s": 7.74, "lowest_sound_speed_in_any_direction_in_km/s": 2.35, "acoustic_impedance_of_a_polycrystal_in_MRayl": 22.1, "Debye_temperature_from_the_elastic_constants_in_K": 455, "least_lattice_thermal_conductivity_at_300_K_by_Cahill's_model_in_W/(m_K)": 1.1, "lattice_thermal_conductivity_at_300_K_by_Slack's_formula_in_W/(m_K)": 6.3}, "notes_on_the_results": {"notes": ["Sound, from the elastic constants by the DFT code's RPBE: in a polycrystal 5.20 km/s lengthwise and 3.32 in shear, from a bulk modulus of 52.3 GPa, a shear modulus of 46.9 GPa and a density of 4.24 g/cm³. Its acoustic impedance is 22.1 MRayl.", "The three waves' speeds in km/s are 4.42, 3.02 and 2.35 along a; 4.91, 4.24 and 2.35 along b; 7.74, 4.24 and 3.02 along c. Over all directions they range from 2.35 to 7.74.", "Debye temperature: 455 K, from a mean speed of 3.50 km/s, which is over the single crystal's directions and weights the slowest waves most.", "Cahill's model gives 1.10 W/(m K) at 300 K for the conductivity that its lattice would have as a glass, which is roughly the least that it could have.", "Slack's formula gives 6.3 W/(m K) at 300 K, for 28 atoms in the primitive cell and a Grüneisen parameter of 1.13, which is only guessed from Poisson's ratio, 0.16. No scattering of phonons was calculated."]}, "run_times": {"this_calculation": ["RPBE relaxation in a fixed cell for the elastic constants, 7 runs (56 atoms, 45 k-points, spin-polarised): from 32 s (1 step) to 3.0 min (5 steps) on 16 vCPUs, summing to 14 min."]}}